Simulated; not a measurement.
{"defect": "a dangling bond on N, backed by two Ga and one Al", "passivant": "F", "place": "1.0 Å into the Al₀.₂₅Ga₀.₇₅N from interface 2, the N face, (000-1), of Al₀.₂₅Ga₀.₇₅N under Si₃N₄", "stack": "Si₃N₄ on the polar faces of Al₀.₂₅Ga₀.₇₅N", "series": ["one dangling bond's passivants (at H161, a dangling bond on N, backed by two Ga and one Al) in a stack of Si₃N₄ on the polar faces of Al₀.₂₅Ga₀.₇₅N, by the passivant", "F on the dangling bonds in a stack of Si₃N₄ on the polar faces of Al₀.₂₅Ga₀.₇₅N", "F, at the dangling bond that H161 leaves in a stack of Si₃N₄ on the polar faces of Al₀.₂₅Ga₀.₇₅N, and in stacks of the same bonding, by the channel's share of Al"], "model": "The clean cell has 292 atoms and is 11.5 × 11.5 Å in the plane. It repeats 12 Å of Al₀.₂₅Ga₀.₇₅N and 11 Å of amorphous Si₃N₄, with no vacuum. In the plane the Al₀.₂₅Ga₀.₇₅N has r²SCAN's lattice constant of GaN (a = 3.184 Å). About a quarter of each plane's cations are Al, at random, but its band edges are an ordered alloy's. The film is one small network of about 3.0 g/cm³, which stands in for the glass. 10% of its atoms are H, which its band edges and permittivity leave out. Interface 1 has ten Ga–N and three Al–N bonds to the film. Interface 2 has seven N–Si bonds to the film, with three threefold N atoms left unbonded to it. Both faces' bonding was chosen by counting electrons, to fill every bond and to offset the crystal's polarisation. In r²SCAN the highest filled level, which lies mostly on N in the film, is 0.5 eV over the channel's valence edge. The cell has one twofold N atom, five fourfold N atoms and one fivefold Si atom. The cell has the bonds of a model of Si₃N₄ on the polar faces of GaN. That is one of 48 networks that were annealed by switching bonds under a model of springs, with 21 H atoms on chosen sorts of site. The learned potential PET-MAD relaxed the lowest, and r²SCAN chose among eight for a low energy, a clean gap, a small field in the channel and a usual density. The cell was aged until 47 anneals and pushes with PET-MAD proposed nothing that r²SCAN put 0.01 eV lower. r²SCAN then relaxed its atoms and its period. A real interface has many local structures, and this is only one.", "method": "Plane-wave PAW DFT in our DFT code, with waves that fade out about a cutoff of 510 eV and end at 561, the one k-point (¼, ¼, ¼) and 0.01 eV of Gaussian smearing. The meta-GGA r²SCAN and the screened hybrid HSE06 each relaxed all the atoms, at a fixed lattice. The learned potential PET-MAD, which knows no charge, relaxed 21 starts of the bare defect and 74 with the passivant, and proposed their forms. Rough neutral single points, and then the relaxed states' orbitals, suggested which charges could be stable with the Fermi level between about 0.0 and 4.9 eV on HSE06's scale below. No charge past ±4 was tried, nor past ±2 in a cell that differs from the clean one only by an O atom or an added H. r²SCAN relaxed the likeliest forms, and any that were built by rule, with the charge +1, 0 or −1 when bare and 0, −1 or −2 with the passivant. In each charge that the passivated one held, it also relaxed any new form among the lowest two that another learned potential found from those forms and 32 or more distortions. For the passivated defect that search had two rounds, whose starts and forms are counted together, repeats included. The second had more and other distortions, and handed up to twice as many forms to r²SCAN. HSE06 relaxed the lowest of them, and further starts. Each charge's lowest state was then solved again with a free spin and a search for lower electronic states. A charge counts only if it stays at the defect, and its periodic images are removed by this study's own solution of Komsa and Pasquarello's model for layered dielectrics. The single points are only of the charges that HSE06 holds. So small a cell can't show a shallow level. A layer's band edges are calculated apart, in the same functional on a k-mesh, and lined up by the potential at its inner atoms. They are the bulk material's, and lack a thin layer's confinement, though a monolayer's are those of the lone sheet. A crystal's have r²SCAN's shift from spin–orbit coupling, which nothing else has, and a glass's lie in the tails of its bands. No energy has vibrations or temperature.", "known_errors": "Against 10 measured activation energies of H₂'s reaction with dangling bonds and of the H's loss, with zero-point terms, HSE06 was 0.35 eV off on average (16% of their size). That missed our marks, but beat predicting no change between like cases. The others' mean misses were: HISS 0.36 eV (17%), r²SCAN 0.39 eV (18%). At the Si and Ge of a channel, its barriers counted from H₂ in the gas were on average 0.33 eV too low (21%), and its energies to free an H atom 0.48 eV too high (18%). Some of the measured barriers count from H₂ dissolved in the oxide, which could move that first error by 0.1 eV (6%) either way. Those are all in Si, SiGe, SiC or SiO₂, and no other material's, passivant's or step's energy was checked. r²SCAN's anharmonic X–H stretches were on average 2.6% from 12 measured ones, some of them on free surfaces. That failed our check, as it did no better between like cases than predicting no change. Against 10 measured levels of dangling bonds at Si and SiC under SiO₂, HSE06 was 0.58 eV off on average (28% of the gap). That failed our check, as it did no better between like cases than predicting no change. On Si its +1/0 levels were on average 0.31 eV too low (28%), and its 0/−1 levels 0.13 eV too high (12%). On SiC those of a C adatom over a second-layer C, which may not be the measured centre, were 2.01 eV too high (62%). On the hollow site, which was tried afterwards, its +1/0 level was 0.43 eV too low (13%), and its 0/−1 level 0.92 eV too high (28%). Against 46 measured levels of main-group defects in bulk crystals, placed in the middle of such stacks' channels, HSE06 gave a value for 43, and was 0.13 eV off on average (7% of the gap). That missed our marks, but beat predicting no change between like cases. Against 24 measured levels of transition metals placed likewise, HSE06 was 0.18 eV off on average (13% of the gap). That passed our check. Against 9 measured levels in insulators, which are less surely assigned, HSE06 gave a value for 7, and was 0.54 eV off on average (8% of the insulator's calculated gap), mostly too low. That missed our marks, but beat predicting no change between like cases. Against 36 measured valence offsets at insulators, HSE06 was 0.73 eV off on average (36% of their size), mostly too low. That missed our marks, but beat predicting no change between like cases. HSE06's isotropic hyperfine couplings were a median of 22% from 9 measured ones. That missed our marks, but beat predicting no change between like cases. This stack's HSE06 barrier for holes from Al₀.₂₅Ga₀.₇₅N into amorphous Si₃N₄, at its (0001) face, is 0.83 eV (19% of the latter layer's calculated gap) under one laboratory's measurement. This stack's HSE06 barrier for electrons from Al₀.₂₅Ga₀.₇₅N into amorphous Si₃N₄, at its (0001) face, is 0.70 eV (94%) over one laboratory's measurement. At the nitride's K centre (a dangling bond on Si with three N behind it), HSE06 had the neutral's spin on that Si, as measured, at 6 of 6 sites, and the measured negative U at 2 of 6 sites (with no value at 1). The mean of its two levels was 1.22 eV too low (27% of the gap). This is no independent check. A 4×4 k-mesh moved r²SCAN's formation energies of seven defects by up to 0.03 eV (about 1%) in a stack on Si that is 12 Å wide, and a Si vacancy's by 0.18 eV (about 5%) in one of 11 Å. The search for forms had one round unless the method says two, and it can miss a lower one, above all in a glass. After one round, a harder search put some charge over 0.1 eV lower in r²SCAN in 18 of 70 random defects, by 0.55 eV on average (19% of those formation energies) and up to 1.3. After two, a third round did so in 8 of 50 others, by 0.47 eV on average (23% of those formation energies) and up to 1.0. A state with fewer than two unpaired electrons had our DFT code's light search for lower electronic states, and its standard one lowered none of 180 such states. In 139 defects, VASP's r²SCAN levels on the same structures differed by 0.02 eV on average (0.8% of the first layer's HSE06 gap). In 73 cases drawn at random, a wider search from another seed found a passivated form over 0.1 eV lower in r²SCAN for 21, by up to 3.44 eV (74% of its binding energy). In 69 cases, VASP's r²SCAN binding energy on the same structures differed by 0.03 eV on average (0.5%).", "notes": ["The stack was built round an H atom at this site, so a larger passivant may have less room than one that was there as the insulator grew.", "In each charge the search preferred forms in which the passivant stays as a cap on that atom. One with other bonds can be lower.", "In HSE06's charge 0 the passivant has left the defect's own atoms, and bonds to Si221.", "In HSE06's charge −1 the passivant has left the defect's own atoms, and bonds to Si221.", "In HSE06's charge −2 the passivant has left the defect's own atoms, and bonds to Si221.", "The lone interstitial: In HSE06's charge −1 it brings the new bonds Al50–F293, Al51–F293 and Al56–F293. Charge +3 and +2 is lower in part of the gap, with holes in a new bond between two of the stack's anions beside the F.", "Where a charge has rebonded, that goes into its binding and reaction energies too.", "In HSE06 the valence band of amorphous Si₃N₄ reaches into the gap of Al₀.₂₅Ga₀.₇₅N, to 0.48 eV, so a level or a Fermi level under that lies in that band.", "Bare: In HSE06's charge +1 and −1 every held start rebonded, so that the defect left the site at which it was made, or spread into the glass. A level to a charge that stayed includes that rearrangement, which needn't be undone when the carrier returns.", "Bare: In r²SCAN charge 0 lies 0.50 eV lower, by its relaxation alone, once the defect has moved to a site nearby, which isn't counted here.", "Bare: In HSE06's charge +1 the stack's own anions have bonded to each other (N173–N237), which takes two holes. A level that makes such a bond may be the stack's own, and the search reaches it beside only some defects.", "With the passivant: In HSE06's charge 0, −1 and −2 every held start rebonded, so that the defect left the site at which it was made, or spread into the glass.", "With the passivant: In r²SCAN charge 0 is the lowest in part of the gap, by its relaxation alone, once the defect has moved to a site nearby, which isn't counted here.", "With the passivant: In HSE06's charge −2 one of the stack's own H atoms has left its bond (N13–H174), which makes another defect. Its energy and levels include that reaction.", "With the passivant: A level within about 1 eV of an edge of amorphous Si₃N₄ may be that of a carrier which the glass traps by itself, beside the defect.", "With the passivant: In charge 0 it lies 0.2 Å into the amorphous Si₃N₄ from interface 2, the N face, (000-1), of Al₀.₂₅Ga₀.₇₅N under Si₃N₄.", "With the passivant: In charge −1 it lies 0.2 Å into the amorphous Si₃N₄ from interface 2, the N face, (000-1), of Al₀.₂₅Ga₀.₇₅N under Si₃N₄.", "With the passivant: In charge −2 it lies 0.2 Å into the amorphous Si₃N₄ from interface 2, the N face, (000-1), of Al₀.₂₅Ga₀.₇₅N under Si₃N₄.", "With the passivant: In TASK charge 0 has another spin than in HSE06."], "conventions": "Edges, levels and orbitals count from each functional's own valence edge of Al₀.₂₅Ga₀.₇₅N, where that layer comes nearest to the bare defect, though a lone interstitial inside that layer counts from the edge at its own place. A built-in field makes that edge vary with depth, which moves any energy that changes the charge. A binding energy is what it takes to remove the passivant, and a reaction energy is negative where passivation gives energy off. An energy at an edge or at mid-gap has the Fermi level there in Al₀.₂₅Ga₀.₇₅N, and each defect in its lowest held charge. Atoms keep their numbers in the clean stack, added ones follow those, and z runs across the layers. Each near atom is at its periodic image nearest the defect, so a bond may cross the cell's edge. An IAO charge is an atom's charge in our DFT code's intrinsic atomic orbitals.", "band_edges_eV": {"HSE06": {"Al₀.₂₅Ga₀.₇₅N": {"valence": 0.0, "conduction": 3.72}, "amorphous Si₃N₄": {"valence": 0.48, "conduction": 4.92}}, "HISS": {"Al₀.₂₅Ga₀.₇₅N": {"valence": 0.0, "conduction": 4.6}, "amorphous Si₃N₄": {"valence": 0.43, "conduction": 5.71}}, "TASK": {"Al₀.₂₅Ga₀.₇₅N": {"valence": 0.0, "conduction": 3.68}, "amorphous Si₃N₄": {"valence": 0.56, "conduction": 5.07}}, "r²SCAN": {"Al₀.₂₅Ga₀.₇₅N": {"valence": 0.0}, "amorphous Si₃N₄": {"valence": 0.56, "conduction": 4.12}}, "G₀W₀ from HSE06, in the bulk crystal, on HSE06's scale, with no like correction to the defect's levels": {"known_error": "G₀W₀'s edges aren't shown to be better than the hybrids'. It has no vertex terms or vibrations, its gap of Si is 1.41 eV, or 26% over the 1.12 measured at room temperature, and a start from r²SCAN made seven crystals' gaps 6 to 15% narrower.", "Al₀.₂₅Ga₀.₇₅N": {"valence": -0.83, "conduction": 3.66}}}, "binding_energy_eV": {"against a free F atom": {"with both in charge 0": {"HSE06": 3.47, "HISS": 3.56}, "with both in charge −1": {"HSE06": 3.16, "HISS": 3.28, "r²SCAN": 3.53}, "at the valence edge": {"HSE06": 1.34, "HISS": 1.23}, "at mid-gap": {"HSE06": 3.3, "HISS": 3.42, "r²SCAN": 3.72}, "at the conduction edge": {"HSE06": 5.16, "HISS": 5.72, "r²SCAN": 5.17}}, "against interstitial F, as found at one place 6.0 Å into the Al₀.₂₅Ga₀.₇₅N": {"at the valence edge, with that as the fluoride ion": {"HSE06": 2.07}, "at mid-gap, with that as the fluoride ion": {"HSE06": 2.17, "r²SCAN": 2.14}, "at the conduction edge, with that as the fluoride ion": {"HSE06": 2.17, "r²SCAN": 2.14}, "at the valence edge, with that in its lowest charge, which in HSE06 is +3": {"HSE06": -2.44}}}, "reaction_energy_at_mid-gap_eV": {"exchanging atoms with F₂ molecules": {"HSE06": -2.52, "HISS": -2.77, "r²SCAN": -2.86}, "from HF, giving off 1/2 H₂": {"HSE06": 0.39, "HISS": 0.27, "r²SCAN": -0.05}}, "effect on the gap of Al₀.₂₅Ga₀.₇₅N": {"bare, it has a deep level in the gap, with a charge that has rebonded; with the passivant, it has a deep level in the gap, with a charge that has rebonded": ["HSE06", "HISS", "TASK", "r²SCAN"]}, "lowest_held_charges_as_the_Fermi_level_rises_through_that_gap": {"bare": {"HSE06": ["+1", "−1"], "HISS": ["+1", "−1"], "TASK": ["+1", "−1"]}, "passivated": {"HSE06": ["0", "−1", "−2"], "HISS": ["0", "−1", "−2"], "TASK": ["0", "−1", "−2"], "r²SCAN": ["−1", "−2"]}}, "charge_transition_levels_eV": {"bare": {"+1/0, which are never the lowest together in HSE06": {"HSE06": 2.13, "HISS": 2.33, "TASK": 1.32}, "+1/−1": {"HSE06": 1.6, "HISS": 1.94, "TASK": 1.04}, "0/−1, which are never the lowest together in HSE06": {"HSE06": 1.07, "HISS": 1.55, "TASK": 0.76, "r²SCAN": 0.63}}, "passivated": {"0/−1": {"HSE06": 1.37, "HISS": 1.83, "TASK": 0.87}, "−1/−2": {"HSE06": 1.73, "HISS": 2.17, "TASK": 1.29, "r²SCAN": 1.27}}}, "agreement_of_the_functionals": {"spread_of_the_binding_energy_at_mid-gap": "0.42 eV, or 13% of HSE06's binding energy", "all_give_the_reaction_with_the_elements_one_sign": true}, "bare_at_mid-gap_in_HSE06": [{"charge": "−1", "net_spin_moment_mu_B": 0, "atoms": [{"atom": "N14", "bonds_angstrom": {"Si204": 1.866, "Al30": 1.896, "Ga27": 1.956, "Ga19": 1.982}, "bond_angles_degrees": [105.7, 107.5, 109.6, 110.5, 111.1, 112.3], "iao_charge": -0.94, "iao_charge_in_the_clean_stack": -0.86}, {"atom": "Si204", "bonds_angstrom": {"N173": 1.714, "N263": 1.775, "N183": 1.834, "N14": 1.866}, "bond_angles_degrees": [97.2, 100.7, 102.9, 112.8, 117.5, 120.4], "iao_charge": 1.44, "iao_charge_in_the_clean_stack": 1.42}, {"atom": "N237", "bonds_angstrom": {"Si228": 1.696, "Si212": 1.709, "Si222": 1.804}, "bond_angles_degrees": [92.0, 93.9, 126.9], "iao_charge": -1.15, "iao_charge_in_the_clean_stack": -1.1}], "new_bonds_angstrom": {"N14–Si204": 1.87}, "broken_bonds_angstrom": {"Si204–N237": 2.43}, "largest_move_of_a_host_atom_angstrom": {"within 5 Å": 2.0, "beyond": 0.12}, "included_correction_for_periodic_images_eV": 0.08}], "passivated_in_HSE06": [{"charge": "0", "net_spin_moment_mu_B": 2, "atoms": [{"atom": "F293", "bonds_angstrom": {"Si221": 1.668}, "iao_charge": -0.55}, {"atom": "N14", "bonds_angstrom": {"Si204": 1.894, "Al30": 1.912, "Ga27": 1.954, "Ga19": 2.006}, "bond_angles_degrees": [104.1, 106.2, 109.0, 111.0, 112.1, 113.8], "iao_charge": -0.93, "iao_charge_in_the_clean_stack": -0.86}, {"atom": "N1", "bonds_angstrom": {"Al22": 1.876, "Al16": 1.894, "Ga17": 1.924}, "bond_angles_degrees": [113.5, 117.9, 119.7], "iao_charge": -0.69, "iao_charge_in_the_clean_stack": -1.07}, {"atom": "N173", "bonds_angstrom": {"Si230": 1.754, "Si204": 1.779}, "bond_angles_degrees": [160.1], "iao_charge": -0.84, "iao_charge_in_the_clean_stack": -1.19}, {"atom": "Si204", "bonds_angstrom": {"N263": 1.75, "N173": 1.779, "N183": 1.799, "N14": 1.894}, "bond_angles_degrees": [96.4, 100.7, 100.9, 116.3, 117.3, 118.6], "iao_charge": 1.45, "iao_charge_in_the_clean_stack": 1.42}, {"atom": "N237", "bonds_angstrom": {"Si212": 1.724, "Si228": 1.74, "Si222": 1.885}, "bond_angles_degrees": [89.4, 92.6, 122.3], "iao_charge": -1.05, "iao_charge_in_the_clean_stack": -1.1}], "new_bonds_angstrom": {"N14–Si204": 1.89, "Si221–F293": 1.67}, "broken_bonds_angstrom": {"Si204–N237": 2.26}, "largest_move_of_a_host_atom_angstrom": {"within 5 Å": 0.76, "beyond": 0.31}, "hirshfeld_spins": {"N1": 0.73, "N173": 0.64, "N237": 0.15}, "hyperfine_couplings_MHz": [{"atom": "N1", "isotope": "N-14", "isotropic": 14.9, "principal_values": [-4.6, -4.3, 53.5]}, {"atom": "N173", "isotope": "N-14", "isotropic": 13.9, "principal_values": [-4.2, -3.4, 49.2]}, {"atom": "F293", "isotope": "F-19", "isotropic": 17.2, "principal_values": [8.3, 9.1, 34.1]}, {"atom": "N237", "isotope": "N-14", "isotropic": 20.1, "principal_values": [15.6, 15.7, 29.1]}], "localised_orbitals": [{"eV": 1.97, "spin": "down", "filling": 0.0, "share_on_the_near_atoms": 0.72, "largest_shares": {"N1": 0.67}}, {"eV": 2.49, "spin": "down", "filling": 0.0, "share_on_the_near_atoms": 0.62, "largest_shares": {"N173": 0.56, "N237": 0.14}}], "included_correction_for_periodic_images_eV": -0.01}, {"charge": "−1", "net_spin_moment_mu_B": 1, "atoms": [{"atom": "F293", "bonds_angstrom": {"Si221": 1.663}, "iao_charge": -0.55}, {"atom": "N14", "bonds_angstrom": {"Si204": 1.884, "Al30": 1.92, "Ga27": 1.955, "Ga19": 2.015}, "bond_angles_degrees": [104.0, 107.2, 108.2, 110.8, 112.3, 113.6], "iao_charge": -0.93, "iao_charge_in_the_clean_stack": -0.86}, {"atom": "N173", "bonds_angstrom": {"Si230": 1.754, "Si204": 1.783}, "bond_angles_degrees": [161.4], "iao_charge": -0.84, "iao_charge_in_the_clean_stack": -1.19}, {"atom": "Si204", "bonds_angstrom": {"N263": 1.747, "N173": 1.783, "N183": 1.795, "N14": 1.884}, "bond_angles_degrees": [97.5, 100.6, 101.7, 115.4, 115.5, 120.4], "iao_charge": 1.45, "iao_charge_in_the_clean_stack": 1.42}, {"atom": "N237", "bonds_angstrom": {"Si212": 1.719, "Si228": 1.734, "Si222": 1.879}, "bond_angles_degrees": [90.0, 93.1, 123.2], "iao_charge": -1.05, "iao_charge_in_the_clean_stack": -1.1}], "new_bonds_angstrom": {"N14–Si204": 1.88, "Si221–F293": 1.66}, "broken_bonds_angstrom": {"Si204–N237": 2.29}, "largest_move_of_a_host_atom_angstrom": {"within 5 Å": 0.76, "beyond": 0.27}, "hirshfeld_spins": {"N173": 0.64, "N237": 0.15}, "hyperfine_couplings_MHz": [{"atom": "N173", "isotope": "N-14", "isotropic": 28.0, "principal_values": [-8.1, -6.6, 98.7]}, {"atom": "N237", "isotope": "N-14", "isotropic": 41.4, "principal_values": [32.4, 32.6, 59.4]}, {"atom": "Si230", "isotope": "Si-29", "isotropic": 26.3, "principal_values": [22.3, 27.9, 28.7]}, {"atom": "Si204", "isotope": "Si-29", "isotropic": 18.5, "principal_values": [17.2, 18.4, 19.9]}], "localised_orbitals": [{"spin": "down", "filling": 0.0, "share_on_the_near_atoms": 0.63, "largest_shares": {"N173": 0.56, "N237": 0.14}}], "included_correction_for_periodic_images_eV": 0.09}, {"charge": "−2", "net_spin_moment_mu_B": 0, "atoms": [{"atom": "F293", "bonds_angstrom": {"Si221": 1.657}, "iao_charge": -0.55}, {"atom": "N14", "bonds_angstrom": {"Al30": 1.914, "Si204": 1.951, "Ga27": 1.976, "Ga19": 1.984}, "bond_angles_degrees": [105.5, 106.8, 109.3, 110.0, 111.4, 113.4], "iao_charge": -0.93, "iao_charge_in_the_clean_stack": -0.86}, {"atom": "N13", "bonds_angstrom": {"Ga26": 1.857, "Ga29": 1.87, "Ga27": 1.871}, "bond_angles_degrees": [114.6, 115.3, 115.7], "iao_charge": -0.95, "iao_charge_in_the_clean_stack": -0.83}, {"atom": "H174", "bonds_angstrom": {"N173": 1.035}, "iao_charge": 0.29, "iao_charge_in_the_clean_stack": 0.3}], "new_bonds_angstrom": {"N14–Si204": 1.95, "N173–H174": 1.04, "Si221–F293": 1.66}, "broken_bonds_angstrom": {"N13–H174": 1.78}, "largest_move_of_a_host_atom_angstrom": {"within 5 Å": 0.92, "beyond": 0.26}, "included_correction_for_periodic_images_eV": 0.4, "near_atoms_angstrom": {"Al30": [0.0, -0.01, 1.5], "F293": [1.51, 0.42, -0.89], "H162": [1.38, -1.28, 0.09], "N14": [-1.69, -0.58, 0.8], "N9": [0.47, 1.75, 0.86], "N183": [-0.96, 0.94, -1.51], "Si221": [0.55, 1.75, -1.12], "Si204": [-1.74, -0.65, -1.15], "N15": [1.35, -1.32, 1.11], "N173": [-0.8, -2.19, -1.26], "H174": [-0.79, -2.64, -0.33], "Ga19": [-3.04, 0.71, 1.46], "H172": [2.18, -0.04, -2.7], "Al16": [2.19, 2.18, 1.61], "Ga27": [-2.17, -2.32, 1.6], "Ga29": [0.88, -3.15, 1.54], "N251": [1.65, 1.81, -2.85], "N263": [-3.49, -0.67, -1.24], "N1": [3.45, 0.93, 1.26], "N13": [-0.89, -3.61, 1.17], "N171": [2.54, -0.85, -3.21], "Si187": [3.25, 2.33, -2.77], "Ga26": [-1.37, -5.35, 1.61]}}], "higher_forms_with_the_passivant": {"charge −1": {"HSE06": [{"eV_higher": 0.06, "net_spin_moment_mu_B": 1, "new_bonds_angstrom": {"N14–Si204": 1.98, "N173–H174": 1.04, "Si221–F293": 1.67}, "broken_bonds_angstrom": {"N13–H174": 1.77}}], "r²SCAN": [{"eV_higher": 0.1, "net_spin_moment_mu_B": 1, "new_bonds_angstrom": {"N14–Si204": 1.99, "N173–H174": 1.04, "Si221–F293": 1.67}, "broken_bonds_angstrom": {"N13–H174": 1.77}}, {"eV_higher": 0.44, "net_spin_moment_mu_B": 1, "new_bonds_angstrom": {"N173–H174": 1.04, "Si221–F293": 1.66}, "broken_bonds_angstrom": {"N13–H174": 1.84}}, {"eV_higher": 2.54, "net_spin_moment_mu_B": 1, "new_bonds_angstrom": {"Al30–F293": 1.88, "N173–Si207": 1.78, "Si204–F293": 1.72}, "broken_bonds_angstrom": {"Si207–N255": 2.82}}, {"eV_higher": 2.69, "net_spin_moment_mu_B": 1, "new_bonds_angstrom": {"N14–Si204": 1.87, "Ga19–F293": 1.95, "Ga25–F293": 2.13, "Al30–F293": 1.79, "N173–H174": 1.04}, "broken_bonds_angstrom": {"N13–H174": 1.82, "N14–Ga19": 2.93}}]}, "charge −2": {"r²SCAN": [{"eV_higher": 0.21, "net_spin_moment_mu_B": 0, "new_bonds_angstrom": {"N14–Si204": 1.94, "Si221–F293": 1.66}, "broken_bonds_angstrom": {"Si204–N237": 2.32}}, {"eV_higher": 1.37, "net_spin_moment_mu_B": 0, "new_bonds_angstrom": {"N14–Si204": 2.03, "N173–Si207": 1.76, "Si204–F293": 1.85}, "broken_bonds_angstrom": {"Si207–N255": 3.02}}, {"eV_higher": 2.07, "net_spin_moment_mu_B": 0, "new_bonds_angstrom": {"N14–Si204": 1.86, "Ga25–F293": 1.88, "Al30–F293": 1.77, "N173–H174": 1.04}, "broken_bonds_angstrom": {"N9–Ga25": 3.21, "N13–H174": 1.78}}]}}, "charges_tried_and_not_held_with_the_passivant": {"HSE06": {"+1": "the charge or a change of bonds went elsewhere in the stack"}}, "run_times": ["r²SCAN relaxation in our DFT code, 25 runs (291 to 293 atoms): 58 to 976 s each on 16 vCPUs (AMD EPYC, AMD EPYC 9755, Intel Xeon, Intel Xeon 6975P-C).", "search of the defect's forms with the learned potential PET-MAD, 5 runs (291 to 293 atoms): 312 to 1,180 s each on 16 vCPUs (AMD EPYC, Intel Xeon).", "r²SCAN single point with a search for lower states in our DFT code, 6 runs (291 to 293 atoms): 137 to 411 s each on 16 vCPUs (AMD EPYC, Intel Xeon, Intel Xeon 6975P-C).", "r²SCAN rough single points on the proposed forms in our DFT code, 8 runs (291 to 293 atoms): 83 to 220 s each on 16 vCPUs (AMD EPYC, AMD EPYC 9755, Intel Xeon, Intel Xeon 6975P-C, Intel Xeon Platinum 8488C).", "HSE06 relaxation in our DFT code, 7 runs (292 to 293 atoms): 284 to 1,386 s each on 16 vCPUs (AMD EPYC, Intel Xeon, Intel Xeon 6975P-C).", "HSE06 single point with a search for lower states in our DFT code, 4 runs (291 to 292 atoms): 37 to 51 s each on one H200.", "HSE06 relaxation in our DFT code, 3 runs (291 atoms): 15 to 49 s each on one H200.", "HISS single point with a search for lower states in our DFT code, 4 runs (291 to 292 atoms): 59 to 70 s each on one H200.", "TASK single point with a search for lower states in our DFT code, 4 runs (291 to 292 atoms): 134 to 227 s each on 16 vCPUs (AMD EPYC, Intel Xeon).", "r²SCAN relaxation in our DFT code, 23 runs (292 atoms): 13 to 50 s each on one H100.", "relaxations with a learned potential, and not DFT, 10 runs (292 to 293 atoms): 6 to 27 s each on one shared H100.", "r²SCAN single point with a search for lower states in our DFT code, 3 runs (292 atoms): 12 to 15 s each on one H100.", "HSE06 relaxation in our DFT code, 5 runs (292 atoms): 18 to 77 s each on one H100.", "HSE06 single point with a search for lower states in our DFT code, 3 runs (292 atoms): 38 to 103 s each on one H100.", "HISS single point with a search for lower states in our DFT code, 3 runs (292 atoms): 64 to 129 s each on one H100.", "TASK single point with a search for lower states in our DFT code, 3 runs (292 atoms): 15 to 26 s each on one H100.", "HSE06 relaxation in our DFT code, 3 runs (293 atoms): 453 to 907 s each on 32 vCPUs (AMD EPYC, Intel Xeon).", "HSE06 single point with a search for lower states in our DFT code, 5 runs (293 atoms): 852 to 3,344 s each on 32 vCPUs (AMD EPYC, Intel Xeon)."]}